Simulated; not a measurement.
{"material": "Pt₃Sn(111) on NaF(001) (rock salt structure)", "family": "metal films on oxides and halides", "design": {"metal": "Pt3Sn(111)", "substrate": "NaF(001)"}, "interface": "Pt₃Sn(111) on NaF(001) (rock salt structure)", "metal_structure": "L1₂", "model": "A clean film on a clean face, at 0 K. It is strained to a common cell with at least six of its atoms to a layer, and never to a smaller one or a multiple of that, even where the two lattices match, so it usually meets the face at many different sites. The work of adhesion is the work to part them, or twice the metal's surface energy if that is less. The contact angle follows from it by the Young–Dupré equation.", "method": "r²SCAN+rVV10 with PAW at 450 eV, in the DFT code. The learned potential PET-MAD searched for the face's reconstruction and the film's placing, and DFT relaxed the lowest that it found, with the ceramic's lower half held and the film's outer layers rigid. There is no dipole correction. Each material's crystal and surface energy, and an insulator's band edges, were calculated once beforehand, and aren't among this design's timed runs.", "check_against_measurements": {"summary": "The work of adhesion was compared with published wetting, mostly read at second hand (Harding 1970, Ogino 1973, Li 1992, Gladkikh 2015, and others). Nearly all is of liquid drops, whose works were divided by 0.78, the median ratio of the liquids' measured tensions to the calculated surface energies. On 46 pairs, changes were 0.73 J/m² off, against 0.84 for predicting none, but changes of substrate alone were no better than predicting none, and Fe, Co and Ni on silica came out about 1 J/m² too low. So the least change is supported only for a change of metal. A single contact angle, fitted to all pairs, does better, at 0.60. Pairs that reacted in the laboratory were left out, though some are allowed here, such as Ti on MgO. The angle was not scored, and the height and the barrier are unchecked. Three pairs that were found later, on Y₂O₃ and BaTiO₃, were missed by 0.4 to 0.6 J/m², and leave those figures nearly as they are. Only 16 of the listed crystals were compared, so the rest are unchecked, as are films of Sb, Bi and compounds.", "properties": {"work of adhesion": {"bar": "missed, with an error in a change of 0.73 J/m² where at most 0.45 was allowed, and 73% of signs right where 80% were needed", "least_change_taken_as_resolved": "0.8 J/m²"}}, "failed": {"a work of adhesion's change between two substrates": "an error in a change of 0.68 J/m², against a bar of 0.45 and 0.60 for predicting no change"}}, "known_limit": "The work to part is the strained film's, while the metal's surface energy is the unstrained one. The contact angle, the cap on the work of adhesion and any interface energy therefore mix the two, and may be biased where the strain changes the film's area by over 5%, as it does in this cell. The size of that bias wasn't calculated.", "warnings": ["The film is perfectly ordered, and none of its elements is let gather at a face. Its contact angle is only formal."], "work_of_adhesion_J_per_m2": 0.48, "work_to_part_J_per_m2": 0.48, "work_to_part_before_sides_relax_J_per_m2": 0.67, "work_to_part_by_PET_MAD_J_per_m2": 0.19, "given_back_as_sides_relax_J_per_m2": {"film": 0.04, "ceramic": 0.15}, "contact_angle_degrees": 136, "metal_surface_energy_J_per_m2": 1.71, "ceramic_surface_energy_mean_of_both_faces_J_per_m2": 0.44, "first_layer_above_highest_ceramic_atom_angstrom": 2.68, "first_layer_to_nearest_ceramic_atom": {"Pt–F": {"least_angstrom": 3.12, "mean_angstrom": 3.51, "film_atoms": 15, "film_atoms_near_the_least": 5, "near_means_within_angstrom": 0.35}, "Pt–Na": {"least_angstrom": 3.24, "mean_angstrom": 3.45, "film_atoms": 15, "film_atoms_near_the_least": 11, "near_means_within_angstrom": 0.35}, "Sn–F": {"least_angstrom": 2.22, "mean_angstrom": 2.83, "film_atoms": 5, "film_atoms_near_the_least": 3, "near_means_within_angstrom": 0.35}, "Sn–Na": {"least_angstrom": 3.2, "mean_angstrom": 3.3, "film_atoms": 5, "film_atoms_near_the_least": 5, "near_means_within_angstrom": 0.35}}, "in_the_top_angstrom_of_a_cell_of_the_bare_face": "1 F and 1 Na", "area_angstrom2": 125.3, "film_principal_strains": [-0.0327, -0.0692], "angle_as_laid_between_film_shortest_in_plane_bond_and_face_shortest_repeat_degrees": 14.0, "k_mesh": [3, 2, 1], "electron_barrier_with_HSE06_edges_eV": 4.19, "ceramic_HSE06_gap_on_its_mesh_eV": 8.73, "barrier_range_over_the_middle_atoms_eV": 0.53, "barrier_definition": "The bulk's HSE06 conduction edge, lined up on the electrostatic potential at the slab's middle atoms, less the slab's r²SCAN+rVV10 Fermi level. The range is the span of those atoms' line-ups. That span is between single sites of a thin, relaxed slab, and isn't the mean's error. In 173 test designs the innermost atoms alone moved the mean by at most about 0.25 eV.", "bulk_HSE06_and_r2SCAN_edges_seconds_on_16_CPUs": 4, "crystals": ["Pt₃Sn is indexed in Pm-3m, with a = 4.010 Å, as DFT relaxed it. It started from the Crystallography Open Database's entry 1523555, which PET-MAD relaxed first."], "structure_relaxed_by_PET_MAD": {"cell_angstrom": [[6.464, 6.464, 0.0], [-12.928, 6.464, 0.0], [0.0, 0.0, 28.486]], "elements": ["F", "F", "F", "F", "F", "F", "F", "F", "F", "F", "F", "F", "Na", "Na", "Na", "Na", "Na", "Na", "Na", "Na", "Na", "Na", "Na", "Na", "F", "F", "F", "F", "F", "F", "F", "F", "F", "F", "F", "F", "Na", "Na", "Na", "Na", "Na", "Na", "Na", "Na", "Na", "Na", "Na", "Na", "F", "F", "F", "F", "F", "F", "F", "F", "F", "F", "F", "F", "Na", "Na", "Na", "Na", "Na", "Na", "Na", "Na", "Na", "Na", "Na", "Na", "F", "F", "F", "F", "F", "F", "F", "F", "F", "F", "F", "F", "Na", "Na", "Na", "Na", "Na", "Na", "Na", "Na", "Na", "Na", "Na", "Na", "Pt", "Pt", "Pt", "Pt", "Pt", "Pt", "Pt", "Pt", "Pt", "Pt", "Pt", "Pt", "Pt", "Pt", "Pt", "Sn", "Sn", "Sn", "Sn", "Sn", "Pt", "Pt", "Pt", "Pt", "Pt", "Pt", "Pt", "Pt", "Pt", "Pt", "Pt", "Pt", "Pt", "Pt", "Pt", "Sn", "Sn", "Sn", "Sn", "Sn", "Pt", "Pt", "Pt", "Pt", "Pt", "Pt", "Pt", "Pt", "Pt", "Pt", "Pt", "Pt", "Pt", "Pt", "Pt", "Sn", "Sn", "Sn", "Sn", "Sn", "Pt", "Pt", "Pt", "Pt", "Pt", "Pt", "Pt", "Pt", "Pt", "Pt", "Pt", "Pt", "Pt", "Pt", "Pt", "Sn", "Sn", "Sn", "Sn", "Sn"], "positions_angstrom": [[-8.078, 8.077, 5.5], [-4.846, 4.845, 5.5], [-4.846, 8.077, 5.5], [-4.846, 11.308, 5.5], [-1.614, 4.845, 5.5], [-1.614, 8.077, 5.5], [-8.078, 4.845, 5.5], [-11.31, 8.077, 5.5], [1.618, 4.845, 5.5], [1.618, 8.077, 5.5], [-8.078, 11.308, 5.5], [-1.614, 1.613, 5.5], [-9.695, 6.46, 5.533], [0.001, 9.692, 5.533], [-6.463, 6.46, 5.533], [-6.463, 9.692, 5.533], [-3.231, 3.228, 5.533], [-3.231, 6.46, 5.533], [-3.231, 9.692, 5.533], [-6.463, 12.924, 5.533], [0.001, 3.228, 5.533], [0.001, 6.46, 5.533], [-9.695, 9.692, 5.533], [3.233, 6.46, 5.533], [-9.696, 6.464, 7.819], [-6.464, 3.232, 7.819], [-6.464, 6.464, 7.819], [-6.464, 9.696, 7.819], [-3.232, 3.232, 7.819], [-3.232, 6.464, 7.819], [-3.232, 9.696, 7.819], [0.0, 0.0, 7.819], [-0.0, 3.232, 7.819], [-0.0, 6.464, 7.819], [3.232, 3.232, 7.819], [3.232, 6.464, 7.819], [-8.08, 8.08, 7.819], [-4.848, 4.848, 7.819], [-4.848, 8.08, 7.819], [-4.848, 11.312, 7.819], [-1.616, 4.848, 7.819], [-1.616, 8.08, 7.819], [-8.08, 4.848, 7.819], [1.616, 1.616, 7.819], [1.616, 4.848, 7.819], [1.616, 8.08, 7.819], [4.848, 4.848, 7.819], [-1.616, 1.616, 7.819], [-8.088, 8.088, 10.226], [-4.831, 4.834, 10.219], [-4.871, 8.051, 10.147], [-4.844, 11.3, 10.08], [-1.628, 4.825, 10.172], [-1.626, 8.082, 10.082], [-8.052, 4.873, 10.152], [1.642, 1.642, 10.169], [1.62, 4.846, 10.12], [1.648, 8.102, 10.172], [4.828, 4.831, 10.173], [-1.615, 1.616, 10.112], [-9.699, 6.466, 10.134], [-6.46, 3.226, 10.133], [-6.466, 6.456, 10.12], [-6.472, 9.694, 10.123], [-3.219, 3.222, 10.084], [-3.229, 6.454, 10.122], [-3.226, 9.701, 10.062], [0.021, -0.012, 10.094], [0.004, 3.228, 10.113], [-0.008, 6.484, 10.102], [3.226, 3.24, 10.095], [3.23, 6.463, 10.115], [-9.688, 6.491, 12.396], [-6.429, 3.236, 12.39], [-6.473, 6.422, 12.855], [-6.502, 9.666, 12.39], [-3.024, 3.082, 12.918], [-3.251, 6.413, 12.394], [-3.219, 9.711, 12.286], [0.072, -0.051, 12.355], [0.008, 3.222, 12.373], [-0.046, 6.536, 12.369], [3.098, 3.415, 12.913], [3.234, 6.461, 12.377], [-8.151, 8.127, 12.599], [-4.774, 4.748, 12.583], [-4.785, 8.134, 12.448], [-4.827, 11.276, 12.341], [-1.536, 4.898, 12.552], [-1.652, 8.108, 12.347], [-8.128, 4.798, 12.515], [1.565, 1.577, 12.584], [1.495, 4.962, 12.369], [1.589, 8.024, 12.599], [4.91, 4.914, 12.551], [-1.498, 1.486, 12.35], [0.838, 15.635, 15.285], [-13.396, 16.918, 15.884], [-9.447, 13.093, 15.795], [-4.268, 14.386, 15.913], [-8.221, 18.204, 15.825], [-7.683, 10.951, 15.811], [-2.461, 12.244, 15.897], [-11.466, 14.9, 15.908], [-6.381, 16.142, 15.754], [-10.214, 20.024, 15.252], [-1.597, 14.786, 15.92], [-2.952, 9.688, 15.221], [-5.512, 18.704, 15.763], [-6.837, 13.551, 15.809], [-10.803, 17.537, 15.917], [-4.999, 11.694, 15.641], [0.13, 12.935, 15.088], [-8.98, 15.676, 15.135], [-3.678, 16.817, 15.131], [-14.002, 14.265, 15.592], [-3.482, 11.114, 18.298], [-11.213, 19.025, 18.305], [-7.357, 15.08, 18.254], [-2.167, 16.348, 18.28], [-12.541, 13.776, 18.266], [-5.356, 13.142, 18.269], [-0.127, 14.468, 18.318], [-9.262, 17.054, 18.279], [-10.533, 11.863, 18.246], [-14.474, 15.724, 18.251], [-6.032, 10.572, 18.156], [-0.881, 11.884, 18.268], [-9.934, 14.471, 18.258], [-4.773, 15.775, 18.271], [-8.67, 19.671, 18.228], [-2.783, 13.773, 18.202], [-4.101, 8.614, 17.422], [-6.685, 17.676, 18.046], [-7.968, 12.497, 18.095], [-11.876, 16.404, 18.2], [-6.493, 12.048, 20.671], [-1.322, 13.34, 20.671], [-10.372, 15.926, 20.671], [-5.2, 17.219, 20.671], [-15.543, 14.633, 20.671], [-4.554, 10.108, 20.671], [-12.311, 17.865, 20.671], [-8.432, 13.987, 20.671], [-3.261, 15.28, 20.671], [-7.14, 19.158, 20.671], [-3.908, 12.694, 20.671], [1.263, 13.987, 20.671], [-7.786, 16.572, 20.671], [-9.079, 11.401, 20.671], [-12.957, 15.28, 20.671], [-0.676, 15.926, 20.671], [-1.968, 10.755, 20.671], [-11.018, 13.34, 20.671], [-5.847, 14.633, 20.671], [-9.725, 18.512, 20.671], [0.832, 15.495, 22.986], [-13.388, 16.788, 22.986], [-9.51, 12.91, 22.986], [-4.339, 14.202, 22.986], [-8.217, 18.081, 22.986], [-7.571, 10.97, 22.986], [-2.4, 12.263, 22.986], [-11.449, 14.849, 22.986], [-6.278, 16.141, 22.986], [-10.156, 20.02, 22.986], [-1.753, 14.849, 22.986], [-3.046, 9.678, 22.986], [-5.632, 18.727, 22.986], [-6.924, 13.556, 22.986], [-10.803, 17.434, 22.986], [-4.985, 11.617, 22.986], [0.186, 12.91, 22.986], [-8.863, 15.495, 22.986], [-3.692, 16.788, 22.986], [-14.034, 14.202, 22.986]]}, "structure_relaxed_by_DFT": {"cell_angstrom": [[6.464, 6.464, 0.0], [-12.928, 6.464, 0.0], [0.0, 0.0, 28.486]], "elements": ["F", "F", "F", "F", "F", "F", "F", "F", "F", "F", "F", "F", "Na", "Na", "Na", "Na", "Na", "Na", "Na", "Na", "Na", "Na", "Na", "Na", "F", "F", "F", "F", "F", "F", "F", "F", "F", "F", "F", "F", "Na", "Na", "Na", "Na", "Na", "Na", "Na", "Na", "Na", "Na", "Na", "Na", "F", "F", "F", "F", "F", "F", "F", "F", "F", "F", "F", "F", "Na", "Na", "Na", "Na", "Na", "Na", "Na", "Na", "Na", "Na", "Na", "Na", "F", "F", "F", "F", "F", "F", "F", "F", "F", "F", "F", "F", "Na", "Na", "Na", "Na", "Na", "Na", "Na", "Na", "Na", "Na", "Na", "Na", "Pt", "Pt", "Pt", "Pt", "Pt", "Pt", "Pt", "Pt", "Pt", "Pt", "Pt", "Pt", "Pt", "Pt", "Pt", "Sn", "Sn", "Sn", "Sn", "Sn", "Pt", "Pt", "Pt", "Pt", "Pt", "Pt", "Pt", "Pt", "Pt", "Pt", "Pt", "Pt", "Pt", "Pt", "Pt", "Sn", "Sn", "Sn", "Sn", "Sn", "Pt", "Pt", "Pt", "Pt", "Pt", "Pt", "Pt", "Pt", "Pt", "Pt", "Pt", "Pt", "Pt", "Pt", "Pt", "Sn", "Sn", "Sn", "Sn", "Sn", "Pt", "Pt", "Pt", "Pt", "Pt", "Pt", "Pt", "Pt", "Pt", "Pt", "Pt", "Pt", "Pt", "Pt", "Pt", "Sn", "Sn", "Sn", "Sn", "Sn"], "positions_angstrom": [[-8.078, 8.077, 5.5], [-4.846, 4.845, 5.5], [-4.846, 8.077, 5.5], [-4.846, 11.308, 5.5], [-1.614, 4.845, 5.5], [-1.614, 8.077, 5.5], [-8.078, 4.845, 5.5], [-11.31, 8.077, 5.5], [1.618, 4.845, 5.5], [1.618, 8.077, 5.5], [-8.078, 11.308, 5.5], [-1.614, 1.613, 5.5], [-9.695, 6.46, 5.533], [0.001, 9.692, 5.533], [-6.463, 6.46, 5.533], [-6.463, 9.692, 5.533], [-3.231, 3.228, 5.533], [-3.231, 6.46, 5.533], [-3.231, 9.692, 5.533], [-6.463, 12.924, 5.533], [0.001, 3.228, 5.533], [0.001, 6.46, 5.533], [-9.695, 9.692, 5.533], [3.233, 6.46, 5.533], [-9.696, 6.464, 7.819], [-6.464, 3.232, 7.819], [-6.464, 6.464, 7.819], [-6.464, 9.696, 7.819], [-3.232, 3.232, 7.819], [-3.232, 6.464, 7.819], [-3.232, 9.696, 7.819], [0.0, 0.0, 7.819], [0.0, 3.232, 7.819], [0.0, 6.464, 7.819], [3.232, 3.232, 7.819], [3.232, 6.464, 7.819], [-8.08, 8.08, 7.819], [-4.848, 4.848, 7.819], [-4.848, 8.08, 7.819], [-4.848, 11.312, 7.819], [-1.616, 4.848, 7.819], [-1.616, 8.08, 7.819], [-8.08, 4.848, 7.819], [1.616, 1.616, 7.819], [1.616, 4.848, 7.819], [1.616, 8.08, 7.819], [4.848, 4.848, 7.819], [-1.616, 1.616, 7.819], [-8.084, 8.086, 10.206], [-4.83, 4.831, 10.202], [-4.867, 8.05, 10.148], [-4.838, 11.299, 10.063], [-1.626, 4.82, 10.149], [-1.619, 8.081, 10.064], [-8.04, 4.876, 10.139], [1.652, 1.64, 10.148], [1.624, 4.843, 10.108], [1.652, 8.105, 10.151], [4.832, 4.827, 10.15], [-1.612, 1.614, 10.101], [-9.686, 6.462, 10.121], [-6.456, 3.23, 10.121], [-6.454, 6.462, 10.114], [-6.464, 9.689, 10.122], [-3.211, 3.222, 10.082], [-3.228, 6.454, 10.119], [-3.222, 9.697, 10.056], [0.028, -0.015, 10.082], [0.01, 3.226, 10.1], [-0.004, 6.481, 10.087], [3.234, 3.241, 10.087], [3.235, 6.46, 10.103], [-9.664, 6.48, 12.353], [-6.428, 3.244, 12.354], [-6.448, 6.432, 12.913], [-6.498, 9.664, 12.359], [-3.0, 3.057, 12.928], [-3.244, 6.406, 12.352], [-3.206, 9.711, 12.253], [0.094, -0.063, 12.31], [0.02, 3.208, 12.322], [-0.049, 6.542, 12.317], [3.093, 3.425, 12.928], [3.232, 6.461, 12.33], [-8.133, 8.122, 12.588], [-4.772, 4.762, 12.572], [-4.76, 8.148, 12.506], [-4.808, 11.264, 12.314], [-1.53, 4.894, 12.528], [-1.654, 8.105, 12.316], [-8.116, 4.79, 12.504], [1.591, 1.565, 12.538], [1.493, 4.964, 12.364], [1.587, 8.034, 12.539], [4.919, 4.914, 12.535], [-1.477, 1.472, 12.343], [0.794, 15.567, 15.489], [-13.427, 16.878, 15.828], [-9.52, 13.019, 15.709], [-4.35, 14.335, 15.84], [-8.256, 18.14, 15.74], [-7.679, 10.98, 15.748], [-2.475, 12.283, 15.808], [-11.487, 14.891, 15.832], [-6.368, 16.159, 15.658], [-10.222, 20.034, 15.44], [-1.728, 14.832, 15.83], [-3.044, 9.705, 15.37], [-5.598, 18.718, 15.683], [-6.94, 13.583, 15.712], [-10.85, 17.497, 15.836], [-5.046, 11.69, 15.597], [0.119, 12.953, 15.133], [-8.977, 15.611, 15.123], [-3.704, 16.802, 15.124], [-14.05, 14.242, 15.563], [-3.465, 11.176, 18.257], [-11.209, 19.024, 18.245], [-7.344, 15.102, 18.212], [-2.165, 16.39, 18.253], [-12.522, 13.789, 18.244], [-5.401, 13.16, 18.239], [-0.18, 14.475, 18.252], [-9.275, 17.053, 18.248], [-10.571, 11.868, 18.21], [-14.472, 15.745, 18.243], [-6.033, 10.58, 18.125], [-0.872, 11.885, 18.22], [-9.925, 14.462, 18.206], [-4.758, 15.76, 18.229], [-8.645, 19.651, 18.165], [-2.801, 13.795, 18.126], [-4.099, 8.636, 17.618], [-6.69, 17.67, 17.957], [-8.0, 12.52, 18.007], [-11.871, 16.404, 18.136], [-6.488, 12.054, 20.626], [-1.317, 13.347, 20.626], [-10.366, 15.932, 20.626], [-5.195, 17.225, 20.626], [-15.538, 14.639, 20.626], [-4.549, 10.115, 20.626], [-12.306, 17.871, 20.626], [-8.427, 13.993, 20.626], [-3.256, 15.286, 20.626], [-7.134, 19.164, 20.626], [-3.902, 12.7, 20.626], [1.269, 13.993, 20.626], [-7.781, 16.578, 20.626], [-9.074, 11.407, 20.626], [-12.952, 15.286, 20.626], [-0.67, 15.932, 20.626], [-1.963, 10.761, 20.626], [-11.013, 13.346, 20.626], [-5.842, 14.639, 20.626], [-9.72, 18.518, 20.626], [0.838, 15.501, 22.941], [-13.383, 16.794, 22.941], [-9.505, 12.916, 22.941], [-4.334, 14.208, 22.941], [-8.212, 18.087, 22.941], [-7.565, 10.976, 22.941], [-2.394, 12.269, 22.941], [-11.444, 14.855, 22.941], [-6.273, 16.148, 22.941], [-10.151, 20.026, 22.941], [-1.748, 14.855, 22.941], [-3.041, 9.684, 22.941], [-5.626, 18.733, 22.941], [-6.919, 13.562, 22.941], [-10.797, 17.44, 22.941], [-4.98, 11.623, 22.941], [0.191, 12.916, 22.941], [-8.858, 15.501, 22.941], [-3.687, 16.794, 22.941], [-14.029, 14.208, 22.941]]}, "notes_on_the_results": {"warnings": ["The ceramic's top, from which the height is taken, is at its highest F, and 0.49 Å above the bare face's. Of the atoms in its outer 1 Å, 3 of 12 F have risen by 0.47 to 0.52 Å, 8 of 12 Na have risen by 0.12 to 0.19 Å and 1 of 12 F has sunk by 0.14 Å. The rest have kept their heights within 0.1 Å."]}, "run_times": ["search of a film's placings with PET-MAD (176 atoms): 175 s on 16 vCPUs (Intel Xeon).", "r²SCAN+rVV10 relaxation of a slab, 5 runs (80 to 176 atoms): 67 to 471 s each on 16 vCPUs (AMD EPYC, Intel Xeon).", "r²SCAN+rVV10 levels of a slab (176 atoms): 188 s on 16 vCPUs (Intel Xeon)."]}